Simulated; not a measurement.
{"formula": "Zn9Mn3(PO4)8", "space_group": "P-1", "property": "Bader charges", "method": {"name": "r²SCAN+U (U = 1.7 eV on Mn), with Bader's analysis of the density", "program": "our DFT code", "known_error": "In our tests on over 100 crystals, our DFT code's and VASP's mean charges of an element differed by 0.01 e in the median, and by about 0.3 e at most, in perchlorates, where our DFT code's match a calculation with all the electrons."}, "notes": ["Sites are numbered by element in the order of the structure's list, and are given only where an element's atoms differ by 0.05 e or more.", "A Bader charge is not an oxidation state: in a salt it's usually smaller, and in an alloy it also counts how the atoms share the space.", "Our own script averages the atoms' charges, and gives any maximum of the density on a bond between two like atoms of a non-metal or metalloid to those atoms.", "The remaining notes are on the crystal's structure and ground state.", "In our tests on oxides of divalent Mn or Ni, the gap in r²SCAN with a U was mostly too narrow, by up to 1.8 eV.", "r²SCAN+U can choose the wrong magnetic order, or give one to a crystal that really has none."], "caution": "The crystal's structure or ground state is in some doubt; see the notes after the results.", "values": {"mean_charges_e": {"Zn": 1.42, "Mn": 1.62, "P": 3.88, "O": -1.52}, "charges_of_unlike_sites_e": {"Zn1": 1.48, "Zn2": 1.42, "Zn3": 1.42, "Zn4": 1.42, "Zn5": 1.42, "O1": -1.5, "O2": -1.5, "O3": -1.5, "O4": -1.52, "O5": -1.56, "O6": -1.56, "O7": -1.53, "O8": -1.51, "O9": -1.53, "O10": -1.53, "O11": -1.53, "O12": -1.56, "O13": -1.52, "O14": -1.52, "O15": -1.5, "O16": -1.5}, "mean_basin_volumes_Å3": {"Zn": 10.4, "Mn": 10.3, "P": 2.8, "O": 15.4}}, "structure": {"cell": {"a": 5.054, "b": 11.42, "c": 11.435, "alpha": 97.07, "beta": 93.26, "gamma": 93.27}, "sites": [["Zn", "1a", 0, 0, 0], ["Zn", "2i", 0.0665, 0.2423, 0.8814], ["Zn", "2i", 0.0778, 0.7428, 0.3749], ["Zn", "2i", 0.4163, 0.1216, 0.2581], ["Zn", "2i", 0.422, 0.6237, 0.7565], ["Mn", "1e", 0.5, 0.5, 0], ["Mn", "1f", 0.5, 0, 0.5], ["Mn", "1g", 0, 0.5, 0.5], ["P", "2i", 0.0368, 0.0025, 0.7002], ["P", "2i", 0.0347, 0.5011, 0.1954], ["P", "2i", 0.4655, 0.3032, 0.4993], ["P", "2i", 0.4749, 0.8076, 0.9961], ["O", "2i", 0.0436, 0.1393, 0.7246], ["O", "2i", 0.0435, 0.6381, 0.219], ["O", "2i", 0.0632, 0.0519, 0.1909], ["O", "2i", 0.0685, 0.5518, 0.6955], ["O", "2i", 0.1621, 0.0431, 0.4029], ["O", "2i", 0.1602, 0.5452, 0.9085], ["O", "2i", 0.1828, 0.3286, 0.5338], ["O", "2i", 0.1958, 0.8364, 0.0338], ["O", "2i", 0.3179, 0.4667, 0.1704], ["O", "2i", 0.3184, 0.9688, 0.6719], ["O", "2i", 0.3237, 0.0894, 0.9619], ["O", "2i", 0.3389, 0.5928, 0.4553], ["O", "2i", 0.431, 0.8057, 0.4472], ["O", "2i", 0.4247, 0.3015, 0.9495], ["O", "2i", 0.4566, 0.2784, 0.3626], ["O", "2i", 0.4582, 0.78, 0.8597]], "relaxed_in": "r²SCAN+U (U = 1.7 eV on Mn)", "starting_structure": "a calculated one from the Materials Project"}, "ground_state": {"method": "r²SCAN+U", "program": "our DFT code", "energy_above_hull_meV_per_atom": 1, "magnetic_order": "ferrimagnetic", "kind_of_order_is_decided_in_this_method": false}, "notes_on_the_results": {"notes": ["The basins leave out 2% of the cell, where the density is under 0.001 electrons per bohr³.", "The remaining notes are on the crystal's structure and ground state.", "The magnetic order is undecided, since the lowest states are too close to rank with confidence."]}, "run_times": {"this_property": ["Our DFT code, r²SCAN+U single point with Bader charges (52 atoms, 72 k-points, spin-polarised): 3.1 min on 16 vCPUs (AMD EPYC)."]}}